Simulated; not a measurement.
{"formula": "Sc8GaC4", "space_group": "I4/m", "property": "orbital make-up of the electronic states", "method": {"name": "r²SCAN, with Löwdin's projections of the states", "program": "our DFT code", "known_error": "In our tests on 61 crystals, our DFT code and VASP agreed within 0.05 eV on a centre and 1 point on a share nine times in ten, but another choice of orbitals often changes a share by 10 to 60% of itself, and typically moves a centre by 0.1 eV, or by 0.3 for an early metal's d and 0.7 for a metal's p."}, "notes": ["Our DFT code projects the states on free atoms' orbitals, made orthogonal by Löwdin's method, and our own script averages over energy, so counts and shares are approximate.", "A shell's centre is the mean energy of the middle 80% of its filled states, over all its element's atoms, and its marks are the means around their 10% and 90% points. Its count includes its share of the bonds, so a formally empty shell has one too.", "Energies are from the Fermi level, and states are counted down to −17 eV. A shell may have gaps between its marks, so its centre is a mean and needn't be a level. Weight in a distant band can pull a mark far out, and the centre too.", "Densities of states are of both spins, and are converged to about 5%, except beside narrow peaks and in dips. Those at the Fermi level are averaged over about 0.1 eV, so beside a steep edge they take in its tail.", "The rest of the states lies in shells that aren't named, such as most elements' outer s, or in no orbital, as between the atoms. Most metals' empty p shells aren't projected on, so their neighbours' counts and shares take in part of that weight.", "The d shell of Sc is wide enough to take in part of the neighbours' states, so its weight in the filled states and at the Fermi level can be too high."], "caution": "The crystal's structure or ground state is in some doubt; see the notes after the results.", "values": {"filled_shells": {"Sc 3d": {"electrons_per_atom": 1.7, "centre_eV": -2.03, "lower_mark_eV": null, "upper_mark_eV": -0.3}, "Ga 4s": {"electrons_per_atom": 1.4, "centre_eV": -5.85, "lower_mark_eV": -6.9, "upper_mark_eV": -3.6}, "Ga 4p": {"electrons_per_atom": 2.7, "centre_eV": -1.53, "lower_mark_eV": -4.1, "upper_mark_eV": -0.7}, "C 2p": {"electrons_per_atom": 3.5, "centre_eV": -2.49, "lower_mark_eV": -3.7, "upper_mark_eV": -1.5}}, "states_at_the_fermi_level_per_eV_per_atom": 0.57, "mean_states_per_eV_per_atom_in_ranges_from_the_fermi_level": {"−1.5 to 0 eV": 0.45, "−0.3 to 0 eV": 0.5, "0 to 0.3 eV": 0.73, "0 to 1.5 eV": 0.62}, "shares_at_the_fermi_level_percent": {"Sc 3d": 83, "C 2p": 3, "Ga 4p": 3, "the rest": 10}, "states_at_the_fermi_level_per_eV_per_atom_of_its_element": {"Sc 3d": 0.78, "Ga 4s": 0.027, "Ga 4p": 0.23, "C 2p": 0.06}}, "structure": {"cell": {"a": 11.43, "c": 3.392}, "sites": [["Sc", "8h", 0.0442, 0.3411, 0], ["Sc", "8h", 0.3132, 0.3522, 0], ["Ga", "2a", 0, 0, 0], ["C", "8h", 0.1533, 0.6759, 0]], "relaxed_in": "r²SCAN", "starting_structure": "a calculated one from the Alexandria database"}, "ground_state": {"method": "r²SCAN", "program": "our DFT code", "energy_above_hull_meV_per_atom": 110, "magnetic_order": "ferromagnetic"}, "notes_on_the_results": {"notes": ["Part of Sc 3d lies far down, among the s bands, which pull its lower mark down to −6.6 eV, so that isn't given as a value.", "Within 1.5 eV of the Fermi level the density of states, per eV and atom and averaged over about 0.1 eV, is highest (0.90) at +0.35 eV. Within 1.5 eV of the Fermi level it is lowest (0.37) at −0.60 eV.", "The remaining notes are on the crystal's structure and ground state.", "DFT often gives a metal weak moments that the real one lacks, so this one's may not be real."]}, "run_times": {"this_property": ["Our DFT code, r²SCAN single point with density of states (13 atoms, 11×11×11 k-mesh, 20×20×20 k-mesh for the density of states, spin-polarised): 5.5 min on 16 vCPUs (Intel Xeon)."]}}